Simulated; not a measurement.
{"formula": "MgTaNi14", "space_group": "P4/mmm", "property": "plasma frequency and Fermi velocity", "method": {"name": "r²SCAN", "program": "The DFT code and BoltzTraP2 26.3.1", "known_error": "In our tests on 28 metals, its plasma frequencies missed the measured ones by 13% in the median and were mostly too high, most of all in the magnets Fe and FeSn, at 1.7 and 2.6 times the measured."}, "notes": ["BoltzTraP2 interpolated the bands from 735 irreducible k-points. The sums over the Fermi surface are at 300 K, without spin–orbit coupling. The plasma frequency is Drude's, unscreened. All electrons are taken to have one mean free path λ, which isn't calculated. Correlations that make electrons heavier are left out.", "These are the figures of the magnetic order that is given, and can change much with that order.", "The remaining notes are on the crystal's structure and ground state.", "r²SCAN can give a metal moments that are too large, or that the real one lacks, and can choose the wrong order."], "values": {"plasma_frequency_eV": 3.25, "rms_fermi_velocity_1e5_m_per_s": 2.29, "resistivity_times_mean_free_path_1e-16_ohm_m2": 15.4, "lowest_plasma_frequency_eV": 2.57, "highest_plasma_frequency_eV": 3.54, "resistivity_times_mean_free_path_along_best_axis_1e-16_ohm_m2": 13.9, "resistivity_times_mean_free_path_along_worst_axis_1e-16_ohm_m2": 19.7, "spin_polarisation_of_current_percent": 45}, "structure": {"cell": {"a": 5.025, "c": 7.096}, "sites": [["Mg", "1a", 0, 0, 0], ["Ta", "1c", 0.5, 0.5, 0], ["Ni", "1b", 0, 0, 0.5], ["Ni", "1d", 0.5, 0.5, 0.5], ["Ni", "2e", 0, 0.5, 0.5], ["Ni", "2f", 0, 0.5, 0], ["Ni", "8r", 0.251, 0.251, 0.2611]], "relaxed_in": "r²SCAN", "starting_structure": "a calculated one from the Alexandria database"}, "ground_state": {"method": "r²SCAN", "program": "dft", "energy_above_hull_meV_per_atom": 43, "magnetic_order": "ferromagnetic"}, "notes_on_the_results": {"notes": ["The plasma frequency is 3.54 eV in the ab plane and 2.57 along c, with a root mean square of 3.25.", "The resistivity times λ is 13.9 × 10⁻¹⁶ Ω m² in the ab plane and 19.7 along c, with a harmonic mean of 15.4.", "The mean plasma frequency is 2.77 eV for the majority spin and 1.71 eV for the minority spin, which add in squares. In these sums the two spins have 0.10 and 0.76 states per eV and atom, with root-mean-square velocities of 5.83 and 1.28 × 10⁵ m/s. With one relaxation time, the current's spin polarisation is 45%, in favour of the majority spin."]}, "run_times": {"this_property": ["r²SCAN single point with band energies, 12 runs (16 atoms, 1,176 k-points, spin-polarised): from 85 s (bands at 160 k-points) to 2.9 min (bands at 245 k-points) on 16 vCPUs (Intel Xeon), summing to 23 min.", "BoltzTraP2, band interpolation and Boltzmann transport, 4 runs (16 atoms): from 7 s (24 bands, 275 irreducible k-points) to 13 s (24 bands, 735 irreducible k-points) on 4 vCPUs (AMD EPYC), summing to 37 s.", "Together these used 6.3 vCPU-hours."]}}